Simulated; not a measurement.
{"formula": "SrP2", "space_group": "P2_1/c", "property": "point defect", "of": {"defect": "P vacancy", "site": ["P", "4e", 0.4309, 0.6017, 0.2831]}, "method": {"name": "DD-RSH-CAM supercell at one k-point, with the atoms held where r²SCAN left them after a search in PBEsol, and corrected for its size", "program": "VASP 6.6.1, with our DFT code for the band gap and the permittivities, and pydefect 0.10.1 for the correction", "known_error": "This sort of defect wasn't checked systematically, but donors' levels deeper than 0.1 eV were 0.4 eV from measured ones on average, and anion vacancies' 0.2 eV."}, "caution": "Some of these results are doubtful; see the notes after them.", "structure": {"cell": {"a": 6.152, "b": 11.947, "c": 7.499, "beta": 126.8}, "sites": [["Sr", "2a", 0, 0, 0], ["Sr", "4e", 0.2907, 0.1667, 0.6869], ["P", "4e", 0.1609, 0.6932, 0.3326], ["P", "4e", 0.2912, 0.6319, 0.9345], ["P", "4e", 0.4309, 0.6017, 0.2831]], "relaxed_in": "r²SCAN", "starting_structure": "a calculated one from the Materials Project"}, "values": {"host_band_gap_eV": 1.52, "stable_charges": null, "transition_levels": [{"charges": "+1/-1", "above_valence_band_eV": null, "below_conduction_band_eV": null}]}, "ground_state": {"method": "r²SCAN", "program": "our DFT code", "energy_above_hull_meV_per_atom": 0, "magnetic_order": "none"}, "notes_on_the_results": {"notes": ["Charges from +3 to −1 were calculated, in a supercell of 54 atoms whose images lie 9.9 Å apart. There, at one mean-value k-point, away from Γ, VASP relaxed 18 defect structures with PBEsol, and then, with r²SCAN, the best at each charge that the defect held. A relaxation stops, often at its first step in the second functional, once it is predicted to gain under 4 meV more in the first or 8 meV in the second, and that gain is counted. One that runs out of steps may have up to 50 meV left. The size correction (after Kumagai and Oba) uses a static permittivity of 13.2 to 17.2 by axis. Of three sites it is on the one that is lowest at a charge of +1, by 0.01 and 0.01 eV in PBEsol. Its other charges were started only there, and on another site its levels may differ.", "VASP then ran DD-RSH-CAM on two of the defect's structures and on the perfect cell, with the atoms held. Those are the states that were stable in r²SCAN or might become so, and the hybrid hasn't tested any other charge. The valence-band top is the perfect cell's highest level, moved by r²SCAN's step from its k-point to the true top, and the gap of 1.5 eV is DD-RSH-CAM's by our DFT code. DD-RSH-CAM's share of exact exchange falls from 100% at short range to 12% at long range, which is the inverse of the crystal's electronic permittivity, and is half way between at 0.4 Å.", "As the Fermi level rises through the gap, the defect's charge seems to go from +1 to −1. (+1/−1) isn't settled: at a charge of 0, its hole might trap itself in so polar a crystal, and no distortion that would trap it was calculated. Whatever that state's energy, the charges +1 and −1 cross 0.72 eV above the valence-band top and 0.80 eV below the conduction-band bottom, so the acceptor level is at least that deep. The charge of +1 may not be stable at all, since the state at a charge of 0 may lie lower.", "Counting from the valence-band top, the study from r²SCAN's energies, in HSE06's gap of 1.5 eV, has (+1/−1) unsettled at 0.67 eV. Not all of that study's levels are settled.", "At a charge of +1, one P atom nearby moves 1.4 Å, to lie between two empty sites, and then has 2 P at 2.22 to 2.38 Å. At a charge of −1, one P atom nearby moves 2.5 Å, into the empty site (so that the vacancy is then on that atom's site), and then has 1 P at 2.19 Å.", "At a charge of −1 the vacancy has moved from the site that is named to a neighbouring one, which may be of another kind. Only the nearest neighbours are listed, so longer bonds may be left out.", "The remaining notes are on the crystal's structure and ground state.", "At its size, the gap in r²SCAN is typically 20 to 40% too narrow, by our tests, and can be under half the real one."]}, "run_times": {"this_property": ["Our DFT code, r²SCAN DFPT permittivity and Born charges with their ground state (18 atoms, 60 k-points, further k-points of its own for the field's response): 93 s on 16 vCPUs (AMD EPYC).", "Our DFT code, RPA@r²SCAN dielectric matrix at one q-point with its ground state (18 atoms, 3 k-points, 1,841 empty bands, 150 eV screening cutoff): 64 s on 16 vCPUs (AMD EPYC).", "Our DFT code, DD-RSH-CAM single point (18 atoms, 40 k-points): 1.9 min on 32 vCPUs (AMD EPYC).", "Our DFT code, DD-RSH-CAM's screened stand-in single point with band energies (18 atoms, 40 k-points, bands at 5 k-points): 2.5 min on 32 vCPUs (AMD EPYC).", "Our DFT code, r²SCAN single point (18 atoms, 20 k-points): 11 s on 4 vCPUs (AMD EPYC).", "Our DFT code, HSE06 single point with band energies (18 atoms, 40 k-points, bands at 5 k-points): 1.8 min on 32 vCPUs (AMD EPYC).", "Our DFT code, r²SCAN single point with band energies (18 atoms, 48 k-points, bands at 4 k-points): 16 s on 4 vCPUs (AMD EPYC).", "Our DFT code, r²SCAN DFPT Γ-point phonons, permittivity and Born charges with their ground state (18 atoms, 60 k-points, further k-points of its own for the field's response): 1.9 min on 16 vCPUs (AMD EPYC).", "pydefect, finite-size charge corrections, 19 runs: 2 to 3 s each on 4 vCPUs, summing to 48 s.", "Its runs, timed or not, include those on the perfect crystal, and the semilocal search for the defect's structures."]}}